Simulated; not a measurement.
{"formula": "Sr2Zn3InSn4", "space_group": "P-4m2", "property": "optical response and colour of a metal", "method": {"name": "r²SCAN", "program": "dft", "known_error": "In our tests on 21 metals, its reflectance near 633 nm missed the measured one by 4 percentage points in the median, but by 19 to 28 in copper, TiN and AuAl₂, and in an earlier test by 38 in VN."}, "notes": ["The spectrum is that of independent particles, without local fields or spin–orbit coupling. The free electrons' damping isn't calculated, but taken as 0.1 eV. The transitions between bands are smeared by 0.1 eV, and their lifetimes, which would smooth peaks and dips, are left out.", "A reflectance is a flat surface's at normal incidence, and the colour is that of its mirror reflection in daylight. They and ε are means over polarisations. The film is free-standing and has that mean ε, and the sunlight is AM1.5G. The sphere is far smaller than the wavelength, and a value for a range is a mean over photon energy.", "The lowest plasmon is taken as the first energy at which ε₁ rises through zero with an ε₂ under 2, or under 5 if that zero is sharp. The strongest peak of energy loss can lie far higher. Over 8 eV ε₁ often grazes zero, so the plasmon can be many eV wide, and another zero could have counted. Its energy hasn't been tested against measurement.", "The remaining notes are on the crystal's structure and ground state.", "r²SCAN puts grey tin, the reference for Sn, about 0.1 eV per atom too far below white tin, the metal (against the real difference in Mehl et al., arXiv:2010.07168). So a metal's formation energy can be about 0.1 eV too high for each Sn atom, as our fit to measured intermetallics also finds, with a wide scatter. That changes its energy above the hull only where elemental Sn is a competing phase."], "values": {"unscreened_plasma_energy_of_free_electrons_eV": 4.62, "least_unscreened_plasma_energy_over_polarisations_eV": 1.08, "polarisation_of_plasmon_and_onset": "across c", "lowest_plasmon_eV": 11.96, "interband_onset_eV": null, "reflectance_percent": {"450 nm": 61, "550 nm": 57, "633 nm": 57, "650 nm": 56}, "permittivity_at_633_nm": {"ε1": 5.1, "ε2": 28}, "interband_ε2": {"0.5 eV": 17, "0.75 eV": 12, "1 eV": 13, "1.25 eV": 16, "1.5 eV": 20, "2 eV": 27, "3 eV": 20, "5 eV": 4.5}, "colour_CIELAB": {"L*": 80, "a*": 1, "b*": -3, "C*": 3}, "sunlight_absorbed_by_an_opaque_piece_percent": 40, "daylight_through_a_10_nm_film_percent": 16, "width_of_hyperbolic_range_eV": 0.71, "absorption_of_a_small_sphere_in_water_um2_per_um3": {"400 to 700 nm": 11, "700 to 1350 nm": 5.1}, "mean_interband_ε2_from_800_to_2500_nm": 15}, "structure": {"cell": {"a": 4.775, "c": 11.322}, "sites": [["Sr", "2g", 0, 0.5, 0.2561], ["Zn", "1a", 0, 0, 0], ["Zn", "2g", 0, 0.5, 0.6274], ["In", "1b", 0.5, 0.5, 0], ["Sn", "1c", 0.5, 0.5, 0.5], ["Sn", "1d", 0, 0, 0.5], ["Sn", "2g", 0, 0.5, 0.8587]], "relaxed_in": "r²SCAN", "starting_structure": "a calculated one from the Alexandria database"}, "ground_state": {"method": "r²SCAN", "program": "dft", "energy_above_hull_meV_per_atom": 29, "magnetic_order": "none"}, "notes_on_the_results": {"notes": ["The free electrons' plasma energy is 4.62 eV (5.6 across c and 1.1 along c). The plasmon is given for light polarised across c, where the crystal conducts best. That polarisation's ε₁ first rises through zero at 1.54 eV, but with an ε₂ of 20 that is too damped to count as a plasmon. The lowest zero that is sharp, or has little loss, is the plasmon at 11.96 eV.", "Up to 8 eV, the mean ε₂ of the transitions between bands has a local peak of 27 at 1.9 eV. For light polarised across c, the ε₂ of the transitions between bands is already over 1 at 0.3 eV, the lowest energy that is looked at, so no onset is given. A clear window, in which it stays under 1 just above the plasmon, is looked for only where the plasmon lies under 5 eV.", "At 633 nm, depending on the polarisation, it reflects 56% across c and 58% along c, a contrast of 3 points by the unrounded values.", "The absorption of a small sphere of it in water has no strong, clear peak between 0.5 and 5 eV, but rises to 97 μm² per μm³ by 5 eV. The sphere's plasmon needs ε₁ near −3.5 and a small ε₂.", "From 0.3 eV, the lowest energy that is looked at, to 1.01 eV the crystal is hyperbolic: ε₁ is negative for one polarisation and positive for another, and in both larger in size than ε₂. The loss matters least at 0.45 eV, where ε is −180 + 60i across c and 28 + 11i along c. Its upper end is set by the negative ε₁, and just beyond it ε is −16 + 16i across c."]}, "run_times": {"this_property": ["r²SCAN single point with independent-particle optics (10 atoms, 256 k-points, 128-point k-mesh for the optics, 146 bands, k·p interpolation between the k-points): 2.3 min on 4 vCPUs (AMD EPYC)."]}}